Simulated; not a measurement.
{"formula": "BaNd2ZnO5", "space_group": "I4/mcm", "property": "lattice thermal conductivity", "of": {"temperature_K": 300}, "method": {"name": "the phonons' Boltzmann equation with three-phonon, four-phonon and isotope scattering, and wave-like tunnelling between branches, on forces from r²SCAN", "program": "Our DFT code, phono3py 4.13 and FourPhonon 1.3, with our own scripts for the force constants", "known_error": "In our test of r²SCAN near 300 K on 44 crystals that are bonded in three dimensions, it lay typically 13% above single crystals' measured values and 50% above polycrystals', and one in ten was off by a factor of 2."}, "notes": ["The conductivity is a mean over directions, for the perfect lattice as it is at 0 K, whether or not that survives to this temperature.", "The force constants were fitted to the forces in 66 randomly displaced supercells, with Born charges found by perturbation theory in our DFT code with r²SCAN.", "The strongest bonds set the cubic forces' share, which says little of a loosely held atom.", "The carriers' medians are weighted by the heat that each mode carries, and that of the free path needn't be the product of the other two. These medians follow whichever modes still carry the heat, so more scattering can raise them.", "Branches are counted from the lowest at each wavevector.", "The phonons' mesh has 490 wavevectors, and a listed mode's share of the heat is that of all its equivalent wavevectors together. The modes nearest Γ also stand for the longer waves that the mesh misses, so their shares, and those of the lowest frequencies, depend on the mesh.", "Tunnelling between branches is in the conductivity, and is left out of the shares of the heat and of the medians.", "The 4f levels of Nd, which scatter phonons and hold heat in a real crystal, are left out.", "Wavevectors q are in the reciprocal axes of the conventional cell.", "Our tests of these vibrations against measurement had no crystal with a partly filled 4f shell in the core.", "The remaining notes are on the crystal's structure and ground state.", "Nd is calculated as trivalent, with its 4f electrons held in the core, so their moment and levels are left out. Its PAW file is pslibrary's, regenerated with an added f projector that was set by agreement with VASP.", "The gap in r²SCAN is usually too narrow, but the 4f levels that are left out, above all Pr's and Tb's, can really lie inside a wide gap, and make the real one narrower still."], "values": {"conductivity_W_per_m_K": 3.1, "conductivity_by_axis_W_per_m_K": {"a": 3.0, "b": 3.0, "c": 3.3}, "isotopically_pure_conductivity_W_per_m_K": 3.1, "conductivity_in_100_nm_grains_W_per_m_K": 2.5, "conductivity_by_axis_within_one_100_nm_grain_W_per_m_K": {"a": 2.4, "b": 2.4, "c": 2.5}, "frequency_below_which_heat_is_carried_in_100_nm_grains_cm-1": {"50%": 72, "90%": 244}, "percent_of_heat_by_the_lowest_three_branches_in_100_nm_grains": 53, "lattice_thermal_diffusivity_mm2_per_s": 1.3, "isochoric_heat_capacity_MJ_per_m3_K": 2.41, "heat_carriers": {"median_free_path_nm": 18, "median_speed_km_per_s": 2.6, "median_lifetime_ps": 6.5, "percent_of_heat_capacity_that_carries_half_the_heat": 0.9}, "frequency_below_which_heat_is_carried_cm-1": {"50%": 55, "90%": 209}, "percent_of_heat_by_frequency_cm-1": {"0 to 50": 45, "50 to 100": 24, "100 to 150": 13, "150 to 200": 6, "200 to 250": 4, "250 to 300": 2, "over 300": 5}, "percent_of_heat_by_branch": {"1": 19, "2": 25, "3": 20, "4": 1, "5": 1, "6": 1, "7 to 54": 33}, "modes_that_carry_the_most_heat": [{"branch": 2, "at": "q = (1/7, 0, 1/5)", "equivalent_wavevectors": 8, "frequency_cm-1": 28, "speed_km_per_s": 3.0, "lifetime_ps": 36, "percent_of_heat": 4.9}, {"branch": 3, "at": "q = (1/7, 0, 0)", "equivalent_wavevectors": 4, "frequency_cm-1": 38, "speed_km_per_s": 5.2, "lifetime_ps": 18, "percent_of_heat": 4.8}, {"branch": 3, "at": "q = (0, 0, 1/5)", "equivalent_wavevectors": 2, "frequency_cm-1": 33, "speed_km_per_s": 5.6, "lifetime_ps": 41, "percent_of_heat": 4.7}, {"branch": 2, "at": "q = (1/7, 0, 0)", "equivalent_wavevectors": 4, "frequency_cm-1": 22, "speed_km_per_s": 3.0, "lifetime_ps": 42, "percent_of_heat": 3.7}, {"branch": 3, "at": "q = (1/7, 0, 1/5)", "equivalent_wavevectors": 8, "frequency_cm-1": 48, "speed_km_per_s": 4.9, "lifetime_ps": 9.6, "percent_of_heat": 3.5}, {"branch": 1, "at": "q = (1/7, 0, 1/5)", "equivalent_wavevectors": 8, "frequency_cm-1": 28, "speed_km_per_s": 3.0, "lifetime_ps": 22, "percent_of_heat": 3.0}, {"branch": 2, "at": "q = (1/7, 1/7, 1/5)", "equivalent_wavevectors": 8, "frequency_cm-1": 35, "speed_km_per_s": 2.8, "lifetime_ps": 18, "percent_of_heat": 1.9}, {"branch": 1, "at": "q = (1/7, 0, 0)", "equivalent_wavevectors": 4, "frequency_cm-1": 21, "speed_km_per_s": 2.9, "lifetime_ps": 23, "percent_of_heat": 1.9}], "heat_capacity_weighted_anharmonic_linewidth_percent_of_frequency": 3.2, "cubic_forces_at_classical_thermal_displacements_percent_of_harmonic": 16, "four_phonon_percent_of_heat_carrying_phonons_scattering": 9, "tunnelling_percent_of_conductivity": 15}, "structure": {"cell": {"a": 6.771, "c": 11.561}, "sites": [["Ba", "4a", 0, 0, 0.25], ["Nd", "8h", 0.1726, 0.6726, 0], ["Zn", "4b", 0, 0.5, 0.25], ["O", "4c", 0, 0, 0], ["O", "16l", 0.1442, 0.6442, 0.3687]], "relaxed_in": "r²SCAN", "starting_structure": "a measured one from the Crystallography Open Database"}, "ground_state": {"method": "r²SCAN", "program": "our DFT code", "energy_above_hull_meV_per_atom": 0, "magnetic_order_without_4f_moments": "none"}, "notes_on_the_results": {"notes": ["The conductivity would be 9% higher without four-phonon scattering, and unchanged in the relaxation-time approximation.", "Our own correction for the longest sound waves, which phono3py's mesh samples poorly, gives 12% of the conductivity.", "The grains' walls are taken to scatter every phonon. The conductivity in grains includes 0.48 W/(m K) of tunnelling, which was calculated again with the walls' scattering added to the modes' widths. The values by axis within one grain include tunnelling.", "Tunnelling isn't calculated again for the mean values without four-phonon scattering and with one isotope of each element, but is held at 0.48 W/(m K).", "By the fitted force constants, the lowest optical mode at Γ is 76 cm⁻¹, with 76% of its kinetic energy on Ba and 22% on Nd; and the lowest mode of the waves that double the cell, at q = (1/2, 0, 1/2), is 67 cm⁻¹, with 54% of its kinetic energy on Ba and 34% on Nd. A mode can be low because its atoms are heavy, so these shares needn't show which atom is held most loosely.", "A separate calculation of its harmonic spectrum, by frozen waves, found no imaginary mode at its own wavevectors."]}, "run_times": {"this_property": ["Drawing of randomly displaced supercells: 2 s on 4 vCPUs (AMD EPYC).", "Our DFT code, r²SCAN single point, 32 runs: from 11 s (72 atoms, 4 k-points) to 38 s (90 atoms, 9 k-points) on 16 vCPUs (AMD EPYC), summing to 9.0 min.", "Our DFT code, r²SCAN single point, 38 runs: from 16 s (54 atoms, 4 k-points) to 40 s (90 atoms, 2 k-points) on 4 vCPUs (AMD EPYC), summing to 18 min.", "Our DFT code, r²SCAN DFPT permittivity and Born charges with their ground state (18 atoms, 32 k-points, 64-point k-mesh for the field's response in a reduced basis): 1.8 min on 16 vCPUs (AMD EPYC).", "phono3py and FourPhonon, phonon Boltzmann transport with three-phonon scattering and randomly sampled four-phonon processes, after a fit of force constants to given forces (18 atoms, 490 three-phonon q-points): 4.6 min on 16 vCPUs (AMD EPYC).", "Together these used 5.3 vCPU-hours."]}}